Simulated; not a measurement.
{"formula": "Y2CoPt3Ge4", "space_group": "P-4m2", "property": "plasma frequency and Fermi velocity", "method": {"name": "r²SCAN", "program": "The DFT code and BoltzTraP2 26.3.1", "known_error": "In our tests on 28 metals, its plasma frequencies missed the measured ones by 13% in the median and were mostly too high, most of all in the magnets Fe and FeSn, at 1.7 and 2.6 times the measured."}, "notes": ["BoltzTraP2 interpolated the bands from 2584 irreducible k-points. The sums over the Fermi surface are at 300 K, without spin–orbit coupling. The plasma frequency is Drude's, unscreened. All electrons are taken to have one mean free path λ, which isn't calculated. Correlations that make electrons heavier are left out.", "These are the figures of the magnetic order that is given, and can change much with that order.", "The remaining notes are on the crystal's structure and ground state.", "r²SCAN puts the magnetic metals Cr, Fe and Co too low in energy beside many of their compounds, so one that has been made can seem unstable, most of all where that element is among its competing phases.", "r²SCAN can give a metal moments that are too large, or that the real one lacks, and can choose the wrong order."], "structure": {"cell": {"a": 4.168, "c": 10.313}, "sites": [["Y", "2g", 0, 0.5, 0.2394], ["Co", "1a", 0, 0, 0], ["Pt", "1b", 0.5, 0.5, 0], ["Pt", "2g", 0, 0.5, 0.6352], ["Ge", "1c", 0.5, 0.5, 0.5], ["Ge", "1d", 0, 0, 0.5], ["Ge", "2g", 0, 0.5, 0.8727]], "relaxed_in": "r²SCAN", "starting_structure": "a calculated one from the Alexandria database"}, "values": {"plasma_frequency_eV": 3.24, "rms_fermi_velocity_1e5_m_per_s": 4.06, "resistivity_times_mean_free_path_1e-16_ohm_m2": 20.6, "lowest_plasma_frequency_eV": 3.13, "highest_plasma_frequency_eV": 3.3, "resistivity_times_mean_free_path_along_best_axis_1e-16_ohm_m2": 19.9, "resistivity_times_mean_free_path_along_worst_axis_1e-16_ohm_m2": 22.3}, "ground_state": {"method": "r²SCAN", "program": "dft", "energy_above_hull_meV_per_atom": 13, "magnetic_order": "antiferromagnetic"}, "notes_on_the_results": {"notes": ["The plasma frequency is 3.30 eV in the ab plane and 3.13 along c, with a root mean square of 3.24. On their own k-mesh, these sums have 0.44 states per eV and atom at the Fermi level.", "The resistivity times λ is 19.9 × 10⁻¹⁶ Ω m² in the ab plane and 22.3 along c, with a harmonic mean of 20.6."]}, "run_times": {"this_property": ["r²SCAN single point with band energies, 18 runs (20 atoms, 294 k-points, spin-polarised): from 62 s (bands at 72 k-points) to 4.4 min (bands at 430 k-points) on 16 vCPUs (AMD EPYC), summing to 58 min.", "BoltzTraP2, band interpolation and Boltzmann transport, 6 runs (20 atoms, 18 bands): from 3 s (30 irreducible k-points) to 73 s (2,584 irreducible k-points) on 4 vCPUs (AMD EPYC), summing to 1.7 min.", "Together these used 16 vCPU-hours."]}}